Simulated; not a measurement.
{"material": "amorphous Ti₀.₆Be₀.₄O₁.₆ on GaN", "family": "amorphous insulators on GaN and silicon carbide", "design": {"channel": "GaN", "host": "Ti", "guest": "Be", "share": 0.4, "nitrogen": 0}, "what": "one periodic stack of amorphous Ti₀.₆Be₀.₄O₁.₆ and GaN(0001), with two interfaces", "formula": "Be18Ga120Ti27H18N120O81", "method": "Quenched from the melt with the learned potential PET-MAD, and partly relaxed in r²SCAN with the channel's inner planes held. The barriers use this stack's line-up, HSE06 edges for the channel, and dielectric-dependent PBE0 edges for the vibrating glass. The channel is two mirrored halves, whose backs are capped with hydrogen and face each other across a gap.", "check_against_measurements": {"summary": "Barriers for holes were compared with 18 photoemission values from three groups, mostly of simple oxides on GaN. A change of insulator within one group's values was 0.63 eV off, against 1.03 eV for predicting no change, but among the metal oxides alone it was hardly better than predicting no change. Barriers for electrons failed the same check (1.6 eV off, no better than no change), and oxynitrides, the interface's own dipole and the other properties are unchecked.", "properties": {"barrier for holes": {"bar": "missed, with an error in a change of 0.63 eV, where 0.5 was allowed and predicting no change gives 1.03", "least_change_taken_as_resolved": "0.65 eV"}}, "failed": {"barrier for electrons": "an error in a change of 1.63 eV, against a bar of 0.50 and 1.60 for predicting no change"}}, "known_limit": "Against 12 measured cases on GaN and SiC, ten of this method's conduction edges were within about 0.8 eV, as often high as low. MgO's was about 3 eV too low, and that of an oxide of Al and Ti 1.5 eV too high. So a change in the barrier for electrons between insulators was no better than predicting none.", "caveats": ["By our own rule, a cell is partly crystallised if its cations' strongest Bragg peak is over half a perfect crystal's. Glassy ones have 0.15 to 0.4 of it, and some lie between.", "The hybrid's gaps of these glasses can miss those of real films by about 2 eV either way. Silica's is 9.9 eV against a measured 8.9 (Afanas'ev and Stesmans, 2000), and MgO's barriers on GaN are 2.3 eV for holes and 0.1 for electrons, against a measured 1.2 and 2.8 (Supardan and colleagues, 2019)."], "against_photoemission": "This very pair wasn't compared. In the check's TiO₂ on GaN, the insulator's conduction edge over the channel's valence edge is 0.53 eV above one group's measured value, and the barrier for holes is 0.34 eV above one group's measured value. This design may miss by another amount.", "quench_ps": 14.7, "partly_crystallised": false, "strongest_bragg_peak_of_the_cations": 0.184, "barriers_ev": {"electrons": 0.674, "holes": 1.224}, "r2scan_gap_at_one_k_point_ev": 2.171, "largest_force_left_ev_angstrom": 0.043, "structure_from_learned_potential": {"lattice_angstrom": [[9.567, 5.524, 0.0], [-9.567, 5.524, 0.0], [0.0, 0.0, 44.858]], "sites_fractional": [["Ga", 0.0021, 0.5011, 0.6219], ["Ga", 0.165, 0.8322, 0.6236], ["Ga", 0.9995, 0.9971, 0.6248], ["Ga", 0.1644, 0.3259, 0.6297], ["Ga", 0.3302, 0.6683, 0.6288], ["Ga", 0.3392, 0.1724, 0.6261], ["Ga", 0.5025, 0.5032, 0.6251], ["Ga", 0.6677, 0.8313, 0.6206], ["Ga", 0.4979, 0.9965, 0.6245], ["Ga", 0.6675, 0.3381, 0.625], ["Ga", 0.8335, 0.6671, 0.6227], ["Ga", 0.8287, 0.16, 0.6263], ["N", 0.1701, 0.6689, 0.61], ["N", 0.3345, 0.0027, 0.6117], ["N", 0.1688, 0.1653, 0.6121], ["N", 0.3292, 0.4984, 0.6143], ["N", 0.4966, 0.8297, 0.6105], ["N", 0.5022, 0.3374, 0.6101], ["N", 0.6663, 0.6642, 0.6089], ["N", 0.8358, 0.0007, 0.6099], ["N", 0.6649, 0.1672, 0.6122], ["N", 0.8332, 0.5006, 0.6094], ["N", 0.0004, 0.8332, 0.6097], ["N", 0.9988, 0.3272, 0.6128], ["Ga", 0.1682, 0.6675, 0.5671], ["Ga", 0.3337, 0.0011, 0.5678], ["Ga", 0.1675, 0.1671, 0.5683], ["Ga", 0.3321, 0.4998, 0.5692], ["Ga", 0.4981, 0.8321, 0.5673], ["Ga", 0.5004, 0.334, 0.5673], ["Ga", 0.6663, 0.6655, 0.5663], ["Ga", 0.8345, 0.0008, 0.5669], ["Ga", 0.6667, 0.167, 0.568], ["Ga", 0.8328, 0.4999, 0.5667], ["Ga", 0.0002, 0.8337, 0.5668], ["Ga", 0.0004, 0.3314, 0.5684], ["N", 0.0, 0.5, 0.5533], ["N", 0.1667, 0.8333, 0.5533], ["N", 0.0, 0.0, 0.5533], ["N", 0.1667, 0.3333, 0.5533], ["N", 0.3333, 0.6667, 0.5533], ["N", 0.3333, 0.1667, 0.5533], ["N", 0.5, 0.5, 0.5533], ["N", 0.6667, 0.8333, 0.5533], ["N", 0.5, 0.0, 0.5533], ["N", 0.6667, 0.3333, 0.5533], ["N", 0.8333, 0.6667, 0.5533], ["N", 0.8333, 0.1667, 0.5533], ["Ga", 0.0, 0.5, 0.5097], ["Ga", 0.1667, 0.8333, 0.5097], ["Ga", 0.0, 0.0, 0.5097], ["Ga", 0.1667, 0.3333, 0.5097], ["Ga", 0.3333, 0.6667, 0.5097], ["Ga", 0.3333, 0.1667, 0.5097], ["Ga", 0.5, 0.5, 0.5097], ["Ga", 0.6667, 0.8333, 0.5097], ["Ga", 0.5, 0.0, 0.5097], ["Ga", 0.6667, 0.3333, 0.5097], ["Ga", 0.8333, 0.6667, 0.5097], ["Ga", 0.8333, 0.1667, 0.5097], ["N", 0.1667, 0.6667, 0.4954], ["N", 0.3333, 1.0, 0.4954], ["N", 0.1667, 0.1667, 0.4954], ["N", 0.3333, 0.5, 0.4954], ["N", 0.5, 0.8333, 0.4954], ["N", 0.5, 0.3333, 0.4954], ["N", 0.6667, 0.6667, 0.4954], ["N", 0.8333, 1.0, 0.4954], ["N", 0.6667, 0.1667, 0.4954], ["N", 0.8333, 0.5, 0.4954], ["N", 0.0, 0.8333, 0.4954], ["N", 1.0, 0.3333, 0.4954], ["Ga", 0.1667, 0.6667, 0.4518], ["Ga", 0.3333, 1.0, 0.4518], ["Ga", 0.1667, 0.1667, 0.4518], ["Ga", 0.3333, 0.5, 0.4518], ["Ga", 0.5, 0.8333, 0.4518], ["Ga", 0.5, 0.3333, 0.4518], ["Ga", 0.6667, 0.6667, 0.4518], ["Ga", 0.8333, 1.0, 0.4518], ["Ga", 0.6667, 0.1667, 0.4518], ["Ga", 0.8333, 0.5, 0.4518], ["Ga", 0.0, 0.8333, 0.4518], ["Ga", 1.0, 0.3333, 0.4518], ["N", 0.0, 0.5, 0.4375], ["N", 0.1667, 0.8333, 0.4375], ["N", 0.0, 0.0, 0.4375], ["N", 0.1667, 0.3333, 0.4375], ["N", 0.3333, 0.6667, 0.4375], ["N", 0.3333, 0.1667, 0.4375], ["N", 0.5, 0.5, 0.4375], ["N", 0.6667, 0.8333, 0.4375], ["N", 0.5, 0.0, 0.4375], ["N", 0.6667, 0.3333, 0.4375], ["N", 0.8333, 0.6667, 0.4375], ["N", 0.8333, 0.1667, 0.4375], ["Ga", 0.0, 0.5, 0.3939], ["Ga", 0.1667, 0.8333, 0.3939], ["Ga", 0.0, 0.0, 0.3939], ["Ga", 0.1667, 0.3333, 0.3939], ["Ga", 0.3333, 0.6667, 0.3939], ["Ga", 0.3333, 0.1667, 0.3939], ["Ga", 0.5, 0.5, 0.3939], ["Ga", 0.6667, 0.8333, 0.3939], ["Ga", 0.5, 0.0, 0.3939], ["Ga", 0.6667, 0.3333, 0.3939], ["Ga", 0.8333, 0.6667, 0.3939], ["Ga", 0.8333, 0.1667, 0.3939], ["N", 0.1667, 0.6667, 0.3796], ["N", 0.3333, 1.0, 0.3796], ["N", 0.1667, 0.1667, 0.3796], ["N", 0.3333, 0.5, 0.3796], ["N", 0.5, 0.8333, 0.3796], ["N", 0.5, 0.3333, 0.3796], ["N", 0.6667, 0.6667, 0.3796], ["N", 0.8333, 1.0, 0.3796], ["N", 0.6667, 0.1667, 0.3796], ["N", 0.8333, 0.5, 0.3796], ["N", 0.0, 0.8333, 0.3796], ["N", 1.0, 0.3333, 0.3796], ["H", 0.3333, 1.0, 0.3569], ["H", 0.1667, 0.1667, 0.3569], ["H", 0.3333, 0.5, 0.3569], ["H", 0.5, 0.8333, 0.3569], ["H", 0.6667, 0.6667, 0.3569], ["H", 0.6667, 0.1667, 0.3569], ["H", 0.8333, 0.5, 0.3569], ["H", 0.0, 0.8333, 0.3569], ["H", 1.0, 0.3333, 0.3569], ["Ga", 0.9927, 0.4978, 0.9973], ["Ga", 0.1634, 0.8324, 0.0007], ["Ga", 0.9979, 0.996, 0.9991], ["Ga", 0.1685, 0.3303, 0.9985], ["Ga", 0.3277, 0.6681, 0.9974], ["Ga", 0.3254, 0.1601, 0.0025], ["Ga", 0.4991, 0.5026, 0.0002], ["Ga", 0.6654, 0.8353, 0.0018], ["Ga", 0.5058, 0.0149, 0.0002], ["Ga", 0.6492, 0.3093, 0.9994], ["Ga", 0.8265, 0.6652, 0.0018], ["Ga", 0.8395, 0.1656, 0.0021], ["N", 0.1574, 0.6623, 0.0139], ["N", 0.332, 0.9963, 0.0153], ["N", 0.1605, 0.1626, 0.0153], ["N", 0.3309, 0.5015, 0.013], ["N", 0.4973, 0.8387, 0.0125], ["N", 0.4952, 0.3314, 0.0137], ["N", 0.6623, 0.667, 0.0157], ["N", 0.8353, 0.9979, 0.0156], ["N", 0.6761, 0.1658, 0.0169], ["N", 0.82, 0.4894, 0.0119], ["N", 0.997, 0.8307, 0.0148], ["N", 0.0055, 0.3392, 0.0133], ["Ga", 0.1652, 0.6656, 0.0571], ["Ga", 0.3332, 0.9989, 0.0583], ["Ga", 0.165, 0.1661, 0.0581], ["Ga", 0.3325, 0.5003, 0.0569], ["Ga", 0.499, 0.834, 0.0569], ["Ga", 0.5001, 0.3337, 0.0577], ["Ga", 0.6661, 0.6667, 0.0585], ["Ga", 0.8343, 0.9998, 0.0583], ["Ga", 0.668, 0.1665, 0.0591], ["Ga", 0.832, 0.4979, 0.0568], ["Ga", 0.0003, 0.8339, 0.058], ["Ga", 0.0017, 0.3353, 0.0571], ["N", 0.0, 0.5, 0.0722], ["N", 0.1667, 0.8333, 0.0722], ["N", 0.0, 0.0, 0.0722], ["N", 0.1667, 0.3333, 0.0722], ["N", 0.3333, 0.6667, 0.0722], ["N", 0.3333, 0.1667, 0.0722], ["N", 0.5, 0.5, 0.0722], ["N", 0.6667, 0.8333, 0.0722], ["N", 0.5, 0.0, 0.0722], ["N", 0.6667, 0.3333, 0.0722], ["N", 0.8333, 0.6667, 0.0722], ["N", 0.8333, 0.1667, 0.0722], ["Ga", 0.0, 0.5, 0.1158], ["Ga", 0.1667, 0.8333, 0.1158], ["Ga", 0.0, 0.0, 0.1158], ["Ga", 0.1667, 0.3333, 0.1158], ["Ga", 0.3333, 0.6667, 0.1158], ["Ga", 0.3333, 0.1667, 0.1158], ["Ga", 0.5, 0.5, 0.1158], ["Ga", 0.6667, 0.8333, 0.1158], ["Ga", 0.5, 0.0, 0.1158], ["Ga", 0.6667, 0.3333, 0.1158], ["Ga", 0.8333, 0.6667, 0.1158], ["Ga", 0.8333, 0.1667, 0.1158], ["N", 0.1667, 0.6667, 0.1301], ["N", 0.3333, 1.0, 0.1301], ["N", 0.1667, 0.1667, 0.1301], ["N", 0.3333, 0.5, 0.1301], ["N", 0.5, 0.8333, 0.1301], ["N", 0.5, 0.3333, 0.1301], ["N", 0.6667, 0.6667, 0.1301], ["N", 0.8333, 1.0, 0.1301], ["N", 0.6667, 0.1667, 0.1301], ["N", 0.8333, 0.5, 0.1301], ["N", 0.0, 0.8333, 0.1301], ["N", 1.0, 0.3333, 0.1301], ["Ga", 0.1667, 0.6667, 0.1737], ["Ga", 0.3333, 1.0, 0.1737], ["Ga", 0.1667, 0.1667, 0.1737], ["Ga", 0.3333, 0.5, 0.1737], ["Ga", 0.5, 0.8333, 0.1737], ["Ga", 0.5, 0.3333, 0.1737], ["Ga", 0.6667, 0.6667, 0.1737], ["Ga", 0.8333, 1.0, 0.1737], ["Ga", 0.6667, 0.1667, 0.1737], ["Ga", 0.8333, 0.5, 0.1737], ["Ga", 0.0, 0.8333, 0.1737], ["Ga", 1.0, 0.3333, 0.1737], ["N", 0.0, 0.5, 0.188], ["N", 0.1667, 0.8333, 0.188], ["N", 0.0, 0.0, 0.188], ["N", 0.1667, 0.3333, 0.188], ["N", 0.3333, 0.6667, 0.188], ["N", 0.3333, 0.1667, 0.188], ["N", 0.5, 0.5, 0.188], ["N", 0.6667, 0.8333, 0.188], ["N", 0.5, 0.0, 0.188], ["N", 0.6667, 0.3333, 0.188], ["N", 0.8333, 0.6667, 0.188], ["N", 0.8333, 0.1667, 0.188], ["Ga", 0.0, 0.5, 0.2316], ["Ga", 0.1667, 0.8333, 0.2316], ["Ga", 0.0, 0.0, 0.2316], ["Ga", 0.1667, 0.3333, 0.2316], ["Ga", 0.3333, 0.6667, 0.2316], ["Ga", 0.3333, 0.1667, 0.2316], ["Ga", 0.5, 0.5, 0.2316], ["Ga", 0.6667, 0.8333, 0.2316], ["Ga", 0.5, 0.0, 0.2316], ["Ga", 0.6667, 0.3333, 0.2316], ["Ga", 0.8333, 0.6667, 0.2316], ["Ga", 0.8333, 0.1667, 0.2316], ["N", 0.1667, 0.6667, 0.2459], ["N", 0.3333, 1.0, 0.2459], ["N", 0.1667, 0.1667, 0.2459], ["N", 0.3333, 0.5, 0.2459], ["N", 0.5, 0.8333, 0.2459], ["N", 0.5, 0.3333, 0.2459], ["N", 0.6667, 0.6667, 0.2459], ["N", 0.8333, 1.0, 0.2459], ["N", 0.6667, 0.1667, 0.2459], ["N", 0.8333, 0.5, 0.2459], ["N", 0.0, 0.8333, 0.2459], ["N", 1.0, 0.3333, 0.2459], ["H", 0.3333, 1.0, 0.2686], ["H", 0.1667, 0.1667, 0.2686], ["H", 0.3333, 0.5, 0.2686], ["H", 0.5, 0.8333, 0.2686], ["H", 0.6667, 0.6667, 0.2686], ["H", 0.6667, 0.1667, 0.2686], ["H", 0.8333, 0.5, 0.2686], ["H", 0.0, 0.8333, 0.2686], ["H", 1.0, 0.3333, 0.2686], ["O", 0.8057, 0.4471, 0.7528], ["O", 0.3655, 0.2617, 0.8638], ["O", 0.1794, 0.0367, 0.8148], ["O", 0.489, 0.081, 0.8657], ["O", 0.6615, 0.078, 0.7139], ["Ti", 0.6685, 0.8132, 0.7537], ["Ti", 0.0924, 0.694, 0.877], ["Ti", 0.3783, 0.9218, 0.8866], ["O", 0.9987, 0.5229, 0.6613], ["O", 0.9392, 0.6324, 0.7087], ["O", 0.1792, 0.9162, 0.8764], ["O", 0.0154, 0.325, 0.9154], ["Be", 0.3154, 0.2159, 0.8964], ["Ti", 0.251, 0.6148, 0.8349], ["O", 0.8523, 0.8066, 0.714], ["O", 0.99, 0.9819, 0.9572], ["O", 0.9972, 0.986, 0.6661], ["Be", 0.0395, 0.0212, 0.7968], ["O", 0.2659, 0.6539, 0.7969], ["O", 0.5733, 0.4225, 0.7697], ["O", 0.3731, 0.3722, 0.7139], ["O", 0.0779, 0.5561, 0.7545], ["Ti", 0.9465, 0.1268, 0.7538], ["O", 0.8745, 0.1712, 0.9623], ["Ti", 0.9928, 0.8351, 0.6887], ["O", 0.663, 0.5445, 0.7137], ["O", 0.4079, 0.3136, 0.9219], ["O", 0.9205, 0.3952, 0.8043], ["O", 0.0005, 0.0141, 0.8615], ["O", 0.2997, 0.1286, 0.9623], ["Ti", 0.3005, 0.8666, 0.6919], ["Ti", 0.5549, 0.736, 0.8808], ["Be", 0.5482, 0.1241, 0.7172], ["O", 0.1636, 0.1014, 0.7078], ["Be", 0.3668, 0.6201, 0.7792], ["O", 0.8799, 0.3308, 0.7036], ["O", 0.5095, 0.7407, 0.7711], ["Be", 0.6302, 0.493, 0.801], ["Ti", 0.8719, 0.5005, 0.8323], ["O", 0.458, 0.1586, 0.8102], ["Ti", 0.5187, 0.3594, 0.6894], ["O", 0.7908, 0.5743, 0.8073], ["Be", 0.2582, 0.6168, 0.6995], ["O", 0.6979, 0.8534, 0.9616], ["Ti", 0.1557, 0.937, 0.9237], ["O", 0.2744, 0.7378, 0.7209], ["Be", 0.3108, 0.0693, 0.7941], ["O", 0.0595, 0.537, 0.8491], ["O", 0.9601, 0.5006, 0.9554], ["Ti", 0.3869, 0.4411, 0.8499], ["Be", 0.0585, 0.1267, 0.6877], ["O", 0.748, 0.7098, 0.7671], ["Ti", 0.63, 0.9482, 0.6846], ["O", 0.3906, 0.0235, 0.7132], ["Ti", 0.8294, 0.6234, 0.7407], ["Ti", 0.5509, 0.503, 0.9231], ["O", 0.5489, 0.1576, 0.9687], ["Ti", 0.1989, 0.0366, 0.7396], ["O", 0.5143, 0.5264, 0.9598], ["O", 0.6109, 0.7946, 0.7128], ["O", 0.4601, 0.5232, 0.887], ["O", 0.7088, 0.4854, 0.9205], ["Be", 0.9925, 0.4437, 0.9245], ["O", 0.9312, 0.8693, 0.8106], ["O", 0.3283, 0.467, 0.7715], ["O", 0.9697, 0.7045, 0.8495], ["Ti", 0.8526, 0.0276, 0.8708], ["Be", 0.4253, 0.1244, 0.9475], ["O", 0.8376, 0.702, 0.6636], ["Be", 0.8351, 0.1771, 0.7001], ["O", 0.7713, 0.9996, 0.7627], ["O", 0.2746, 0.7708, 0.8561], ["O", 0.1335, 0.8577, 0.7198], ["O", 0.1744, 0.117, 0.9136], ["O", 0.9435, 0.1277, 0.7119], ["Be", 0.0966, 0.4426, 0.7381], ["O", 0.9719, 0.5435, 0.9021], ["O", 0.8956, 0.1945, 0.8514], ["Ti", 0.8844, 0.6022, 0.9322], ["O", 0.3114, 0.6884, 0.6691], ["Be", 0.6468, 0.3624, 0.7496], ["O", 0.3183, 0.1846, 0.7655], ["O", 0.539, 0.5247, 0.6661], ["O", 0.1728, 0.2834, 0.9583], ["O", 0.8282, 0.6913, 0.9609], ["O", 0.1635, 0.8328, 0.9593], ["Ti", 0.5118, 0.2323, 0.8449], ["Be", 0.2654, 0.226, 0.9429], ["Ti", 0.9965, 0.1805, 0.9365], ["O", 0.2034, 0.4057, 0.8353], ["O", 0.6997, 0.8687, 0.8588], ["O", 0.156, 0.2822, 0.67], ["O", 0.5738, 0.2751, 0.7217], ["Be", 0.2422, 0.3722, 0.6975], ["O", 0.7833, 0.102, 0.666], ["Be", 0.2333, 0.7506, 0.9449], ["O", 0.8618, 0.0148, 0.9114], ["Ti", 0.6833, 0.6916, 0.6886], ["O", 0.0098, 0.1593, 0.7999], ["O", 0.2564, 0.9255, 0.7714], ["Ti", 0.061, 0.9114, 0.843], ["Ti", 0.863, 0.4621, 0.6873], ["O", 0.5154, 0.4519, 0.8248], ["O", 0.1591, 0.8476, 0.6648], ["O", 0.6627, 0.8179, 0.6612], ["Ti", 0.3955, 0.3695, 0.7555], ["O", 0.687, 0.3774, 0.666], ["O", 0.1984, 0.4702, 0.712], ["Ti", 0.8168, 0.8454, 0.9381], ["O", 0.9806, 0.7234, 0.7675], ["O", 0.3667, 0.0285, 0.9195], ["Be", 0.8672, 0.7332, 0.7925], ["O", 0.4029, 0.2264, 0.6651], ["Ti", 0.0101, 0.2951, 0.8223], ["Be", 0.9351, 0.4265, 0.7681], ["O", 0.9848, 0.3105, 0.7558], ["O", 0.0444, 0.0232, 0.7602], ["O", 0.2141, 0.7718, 0.9114], ["O", 0.9718, 0.7843, 0.9138], ["O", 0.4829, 0.955, 0.6662], ["O", 0.3043, 0.6814, 0.9584], ["O", 0.7101, 0.3668, 0.8466], ["Ti", 0.1536, 0.7528, 0.754], ["O", 0.6679, 0.7155, 0.9104], ["O", 0.4866, 0.8424, 0.895], ["O", 0.4277, 0.64, 0.8458]]}, "structure_after_r2scan": {"lattice_angstrom": [[9.567, 5.524, 0.0], [-9.567, 5.524, 0.0], [0.0, 0.0, 44.858]], "sites_fractional": [["Ga", 0.0037, 0.5011, 0.6217], ["Ga", 0.1675, 0.8333, 0.6243], ["Ga", 0.0002, 0.9971, 0.6242], ["Ga", 0.1661, 0.3236, 0.6299], ["Ga", 0.3315, 0.6684, 0.6296], ["Ga", 0.342, 0.1726, 0.6264], ["Ga", 0.5053, 0.504, 0.6254], ["Ga", 0.6685, 0.8315, 0.6212], ["Ga", 0.5004, 0.9964, 0.6254], ["Ga", 0.6709, 0.3388, 0.6256], ["Ga", 0.8358, 0.6695, 0.6232], ["Ga", 0.8322, 0.1609, 0.6265], ["N", 0.172, 0.6697, 0.6105], ["N", 0.3373, 0.0028, 0.6121], ["N", 0.1715, 0.1651, 0.6119], ["N", 0.3309, 0.4984, 0.615], ["N", 0.4972, 0.8295, 0.6109], ["N", 0.5055, 0.3383, 0.6105], ["N", 0.6682, 0.6654, 0.609], ["N", 0.8358, 0.0006, 0.6098], ["N", 0.6672, 0.1673, 0.6127], ["N", 0.8353, 0.502, 0.6099], ["N", 0.0035, 0.8339, 0.6097], ["N", 0.0017, 0.3277, 0.6128], ["Ga", 0.1687, 0.6679, 0.5674], ["Ga", 0.3341, 0.0011, 0.568], ["Ga", 0.1679, 0.1672, 0.5683], ["Ga", 0.3323, 0.4999, 0.5695], ["Ga", 0.4982, 0.8321, 0.5676], ["Ga", 0.5009, 0.3342, 0.5676], ["Ga", 0.6665, 0.6657, 0.5665], ["Ga", 0.8342, 0.0007, 0.5669], ["Ga", 0.6668, 0.1669, 0.5683], ["Ga", 0.8328, 0.5002, 0.5669], ["Ga", 0.0006, 0.8336, 0.5669], ["Ga", 0.0006, 0.3312, 0.5684], ["N", 0.0, 0.5, 0.5533], ["N", 0.1667, 0.8333, 0.5533], ["N", 0.0, 0.0, 0.5533], ["N", 0.1667, 0.3333, 0.5533], ["N", 0.3333, 0.6667, 0.5533], ["N", 0.3333, 0.1667, 0.5533], ["N", 0.5, 0.5, 0.5533], ["N", 0.6667, 0.8333, 0.5533], ["N", 0.5, 0.0, 0.5533], ["N", 0.6667, 0.3333, 0.5533], ["N", 0.8333, 0.6667, 0.5533], ["N", 0.8333, 0.1667, 0.5533], ["Ga", 0.0, 0.5, 0.5097], ["Ga", 0.1667, 0.8333, 0.5097], ["Ga", 0.0, 0.0, 0.5097], ["Ga", 0.1667, 0.3333, 0.5097], ["Ga", 0.3333, 0.6667, 0.5097], ["Ga", 0.3333, 0.1667, 0.5097], ["Ga", 0.5, 0.5, 0.5097], ["Ga", 0.6667, 0.8333, 0.5097], ["Ga", 0.5, 0.0, 0.5097], ["Ga", 0.6667, 0.3333, 0.5097], ["Ga", 0.8333, 0.6667, 0.5097], ["Ga", 0.8333, 0.1667, 0.5097], ["N", 0.1667, 0.6667, 0.4954], ["N", 0.3333, 1.0, 0.4954], ["N", 0.1667, 0.1667, 0.4954], ["N", 0.3333, 0.5, 0.4954], ["N", 0.5, 0.8333, 0.4954], ["N", 0.5, 0.3333, 0.4954], ["N", 0.6667, 0.6667, 0.4954], ["N", 0.8333, 1.0, 0.4954], ["N", 0.6667, 0.1667, 0.4954], ["N", 0.8333, 0.5, 0.4954], ["N", 0.0, 0.8333, 0.4954], ["N", 1.0, 0.3333, 0.4954], ["Ga", 0.1667, 0.6667, 0.4518], ["Ga", 0.3333, 1.0, 0.4518], ["Ga", 0.1667, 0.1667, 0.4518], ["Ga", 0.3333, 0.5, 0.4518], ["Ga", 0.5, 0.8333, 0.4518], ["Ga", 0.5, 0.3333, 0.4518], ["Ga", 0.6667, 0.6667, 0.4518], ["Ga", 0.8333, 1.0, 0.4518], ["Ga", 0.6667, 0.1667, 0.4518], ["Ga", 0.8333, 0.5, 0.4518], ["Ga", 0.0, 0.8333, 0.4518], ["Ga", 1.0, 0.3333, 0.4518], ["N", 0.0, 0.5, 0.4375], ["N", 0.1667, 0.8333, 0.4375], ["N", 0.0, 0.0, 0.4375], ["N", 0.1667, 0.3333, 0.4375], ["N", 0.3333, 0.6667, 0.4375], ["N", 0.3333, 0.1667, 0.4375], ["N", 0.5, 0.5, 0.4375], ["N", 0.6667, 0.8333, 0.4375], ["N", 0.5, 0.0, 0.4375], ["N", 0.6667, 0.3333, 0.4375], ["N", 0.8333, 0.6667, 0.4375], ["N", 0.8333, 0.1667, 0.4375], ["Ga", 0.0, 0.5, 0.3939], ["Ga", 0.1667, 0.8333, 0.3939], ["Ga", 0.0, 0.0, 0.3939], ["Ga", 0.1667, 0.3333, 0.3939], ["Ga", 0.3333, 0.6667, 0.3939], ["Ga", 0.3333, 0.1667, 0.3939], ["Ga", 0.5, 0.5, 0.3939], ["Ga", 0.6667, 0.8333, 0.3939], ["Ga", 0.5, 0.0, 0.3939], ["Ga", 0.6667, 0.3333, 0.3939], ["Ga", 0.8333, 0.6667, 0.3939], ["Ga", 0.8333, 0.1667, 0.3939], ["N", 0.1667, 0.6667, 0.3796], ["N", 0.3333, 1.0, 0.3796], ["N", 0.1667, 0.1667, 0.3796], ["N", 0.3333, 0.5, 0.3796], ["N", 0.5, 0.8333, 0.3796], ["N", 0.5, 0.3333, 0.3796], ["N", 0.6667, 0.6667, 0.3796], ["N", 0.8333, 1.0, 0.3796], ["N", 0.6667, 0.1667, 0.3796], ["N", 0.8333, 0.5, 0.3796], ["N", 0.0, 0.8333, 0.3796], ["N", 1.0, 0.3333, 0.3796], ["H", 0.3333, 1.0, 0.3569], ["H", 0.1667, 0.1667, 0.3569], ["H", 0.3333, 0.5, 0.3569], ["H", 0.5, 0.8333, 0.3569], ["H", 0.6667, 0.6667, 0.3569], ["H", 0.6667, 0.1667, 0.3569], ["H", 0.8333, 0.5, 0.3569], ["H", 0.0, 0.8333, 0.3569], ["H", 1.0, 0.3333, 0.3569], ["Ga", 0.9921, 0.4997, 0.9971], ["Ga", 0.1642, 0.8342, 0.0], ["Ga", 0.9968, 0.9978, 0.9995], ["Ga", 0.1679, 0.3307, 0.9985], ["Ga", 0.3277, 0.6696, 0.9975], ["Ga", 0.3266, 0.163, 0.0024], ["Ga", 0.5, 0.5042, 0.0001], ["Ga", 0.6654, 0.8366, 0.0019], ["Ga", 0.5066, 0.0155, 0.0006], ["Ga", 0.6498, 0.3107, 0.9996], ["Ga", 0.827, 0.6668, 0.0013], ["Ga", 0.8381, 0.1673, 0.0024], ["N", 0.1572, 0.664, 0.0136], ["N", 0.3321, 0.9981, 0.0151], ["N", 0.1609, 0.1638, 0.0152], ["N", 0.3311, 0.5022, 0.0127], ["N", 0.4974, 0.8392, 0.0127], ["N", 0.4963, 0.3335, 0.0139], ["N", 0.6633, 0.6687, 0.0155], ["N", 0.8347, 0.9999, 0.0157], ["N", 0.6757, 0.1673, 0.0174], ["N", 0.8205, 0.4915, 0.0118], ["N", 0.9976, 0.8324, 0.0144], ["N", 0.0055, 0.3407, 0.013], ["Ga", 0.165, 0.6659, 0.057], ["Ga", 0.333, 0.999, 0.0582], ["Ga", 0.1651, 0.1662, 0.0581], ["Ga", 0.3325, 0.5003, 0.0568], ["Ga", 0.4991, 0.8342, 0.057], ["Ga", 0.5001, 0.334, 0.0577], ["Ga", 0.6662, 0.6669, 0.0584], ["Ga", 0.8341, 0.0, 0.0584], ["Ga", 0.6679, 0.1667, 0.0594], ["Ga", 0.8318, 0.4982, 0.0567], ["Ga", 0.0004, 0.834, 0.0578], ["Ga", 0.0019, 0.3356, 0.0571], ["N", 0.0, 0.5, 0.0722], ["N", 0.1667, 0.8333, 0.0722], ["N", 0.0, 0.0, 0.0722], ["N", 0.1667, 0.3333, 0.0722], ["N", 0.3333, 0.6667, 0.0722], ["N", 0.3333, 0.1667, 0.0722], ["N", 0.5, 0.5, 0.0722], ["N", 0.6667, 0.8333, 0.0722], ["N", 0.5, 0.0, 0.0722], ["N", 0.6667, 0.3333, 0.0722], ["N", 0.8333, 0.6667, 0.0722], ["N", 0.8333, 0.1667, 0.0722], ["Ga", 0.0, 0.5, 0.1158], ["Ga", 0.1667, 0.8333, 0.1158], ["Ga", 0.0, 0.0, 0.1158], ["Ga", 0.1667, 0.3333, 0.1158], ["Ga", 0.3333, 0.6667, 0.1158], ["Ga", 0.3333, 0.1667, 0.1158], ["Ga", 0.5, 0.5, 0.1158], ["Ga", 0.6667, 0.8333, 0.1158], ["Ga", 0.5, 0.0, 0.1158], ["Ga", 0.6667, 0.3333, 0.1158], ["Ga", 0.8333, 0.6667, 0.1158], ["Ga", 0.8333, 0.1667, 0.1158], ["N", 0.1667, 0.6667, 0.1301], ["N", 0.3333, 1.0, 0.1301], ["N", 0.1667, 0.1667, 0.1301], ["N", 0.3333, 0.5, 0.1301], ["N", 0.5, 0.8333, 0.1301], ["N", 0.5, 0.3333, 0.1301], ["N", 0.6667, 0.6667, 0.1301], ["N", 0.8333, 1.0, 0.1301], ["N", 0.6667, 0.1667, 0.1301], ["N", 0.8333, 0.5, 0.1301], ["N", 0.0, 0.8333, 0.1301], ["N", 1.0, 0.3333, 0.1301], ["Ga", 0.1667, 0.6667, 0.1737], ["Ga", 0.3333, 1.0, 0.1737], ["Ga", 0.1667, 0.1667, 0.1737], ["Ga", 0.3333, 0.5, 0.1737], ["Ga", 0.5, 0.8333, 0.1737], ["Ga", 0.5, 0.3333, 0.1737], ["Ga", 0.6667, 0.6667, 0.1737], ["Ga", 0.8333, 1.0, 0.1737], ["Ga", 0.6667, 0.1667, 0.1737], ["Ga", 0.8333, 0.5, 0.1737], ["Ga", 0.0, 0.8333, 0.1737], ["Ga", 1.0, 0.3333, 0.1737], ["N", 0.0, 0.5, 0.188], ["N", 0.1667, 0.8333, 0.188], ["N", 0.0, 0.0, 0.188], ["N", 0.1667, 0.3333, 0.188], ["N", 0.3333, 0.6667, 0.188], ["N", 0.3333, 0.1667, 0.188], ["N", 0.5, 0.5, 0.188], ["N", 0.6667, 0.8333, 0.188], ["N", 0.5, 0.0, 0.188], ["N", 0.6667, 0.3333, 0.188], ["N", 0.8333, 0.6667, 0.188], ["N", 0.8333, 0.1667, 0.188], ["Ga", 0.0, 0.5, 0.2316], ["Ga", 0.1667, 0.8333, 0.2316], ["Ga", 0.0, 0.0, 0.2316], ["Ga", 0.1667, 0.3333, 0.2316], ["Ga", 0.3333, 0.6667, 0.2316], ["Ga", 0.3333, 0.1667, 0.2316], ["Ga", 0.5, 0.5, 0.2316], ["Ga", 0.6667, 0.8333, 0.2316], ["Ga", 0.5, 0.0, 0.2316], ["Ga", 0.6667, 0.3333, 0.2316], ["Ga", 0.8333, 0.6667, 0.2316], ["Ga", 0.8333, 0.1667, 0.2316], ["N", 0.1667, 0.6667, 0.2459], ["N", 0.3333, 1.0, 0.2459], ["N", 0.1667, 0.1667, 0.2459], ["N", 0.3333, 0.5, 0.2459], ["N", 0.5, 0.8333, 0.2459], ["N", 0.5, 0.3333, 0.2459], ["N", 0.6667, 0.6667, 0.2459], ["N", 0.8333, 1.0, 0.2459], ["N", 0.6667, 0.1667, 0.2459], ["N", 0.8333, 0.5, 0.2459], ["N", 0.0, 0.8333, 0.2459], ["N", 1.0, 0.3333, 0.2459], ["H", 0.3333, 1.0, 0.2686], ["H", 0.1667, 0.1667, 0.2686], ["H", 0.3333, 0.5, 0.2686], ["H", 0.5, 0.8333, 0.2686], ["H", 0.6667, 0.6667, 0.2686], ["H", 0.6667, 0.1667, 0.2686], ["H", 0.8333, 0.5, 0.2686], ["H", 0.0, 0.8333, 0.2686], ["H", 1.0, 0.3333, 0.2686], ["O", 0.8059, 0.449, 0.7522], ["O", 0.3587, 0.2699, 0.8624], ["O", 0.1865, 0.0378, 0.8154], ["O", 0.4835, 0.0937, 0.8656], ["O", 0.6759, 0.0902, 0.7144], ["Ti", 0.6736, 0.8129, 0.7542], ["Ti", 0.0979, 0.6931, 0.8759], ["Ti", 0.3812, 0.9305, 0.8857], ["O", 0.0016, 0.5157, 0.6615], ["O", 0.94, 0.6309, 0.7063], ["O", 0.1833, 0.9167, 0.8766], ["O", 0.0136, 0.331, 0.9158], ["Be", 0.3091, 0.2258, 0.8949], ["Ti", 0.2537, 0.6268, 0.8313], ["O", 0.8633, 0.8048, 0.7147], ["O", 0.9824, 0.9878, 0.9577], ["O", 0.9905, 0.9846, 0.6648], ["Be", 0.0495, 0.0204, 0.7965], ["O", 0.2608, 0.6647, 0.7914], ["O", 0.5723, 0.4237, 0.7697], ["O", 0.3685, 0.3624, 0.7132], ["O", 0.0667, 0.5456, 0.75], ["Ti", 0.9517, 0.1241, 0.7554], ["O", 0.8634, 0.1743, 0.9622], ["Ti", 0.016, 0.8542, 0.6898], ["O", 0.6644, 0.5474, 0.7146], ["O", 0.3954, 0.3272, 0.92], ["O", 0.9245, 0.4042, 0.8038], ["O", 0.0068, 0.017, 0.8619], ["O", 0.3106, 0.143, 0.962], ["Ti", 0.305, 0.8593, 0.694], ["Ti", 0.5598, 0.7445, 0.8782], ["Be", 0.556, 0.1273, 0.7175], ["O", 0.1428, 0.0489, 0.7052], ["Be", 0.3637, 0.6189, 0.7761], ["O", 0.9137, 0.3442, 0.7072], ["O", 0.5127, 0.7357, 0.7713], ["Be", 0.6329, 0.4969, 0.8003], ["Ti", 0.8729, 0.5026, 0.8322], ["O", 0.4637, 0.167, 0.8094], ["Ti", 0.522, 0.3609, 0.6892], ["O", 0.7921, 0.5767, 0.8079], ["Be", 0.2665, 0.6133, 0.701], ["O", 0.6943, 0.8529, 0.9615], ["Ti", 0.1573, 0.9365, 0.9218], ["O", 0.293, 0.7341, 0.7239], ["Be", 0.3165, 0.0707, 0.7941], ["O", 0.0683, 0.5437, 0.8485], ["O", 0.9572, 0.5064, 0.955], ["Ti", 0.3875, 0.4489, 0.8477], ["Be", 0.0595, 0.117, 0.6874], ["O", 0.7584, 0.7124, 0.767], ["Ti", 0.6429, 0.956, 0.6853], ["O", 0.3991, 0.0186, 0.7145], ["Ti", 0.8438, 0.6335, 0.7401], ["Ti", 0.5474, 0.5119, 0.922], ["O", 0.5502, 0.1557, 0.969], ["Ti", 0.2042, 0.0204, 0.7416], ["O", 0.5196, 0.53, 0.9596], ["O", 0.6278, 0.8065, 0.7136], ["O", 0.4618, 0.5345, 0.8842], ["O", 0.7034, 0.4911, 0.9194], ["Be", 0.9887, 0.4487, 0.9243], ["O", 0.9378, 0.8698, 0.8105], ["O", 0.3294, 0.4651, 0.7715], ["O", 0.973, 0.7067, 0.8499], ["Ti", 0.8607, 0.0363, 0.8697], ["Be", 0.4269, 0.1212, 0.9481], ["O", 0.8418, 0.7085, 0.6635], ["Be", 0.8501, 0.1842, 0.7012], ["O", 0.7772, 0.997, 0.7646], ["O", 0.2792, 0.7776, 0.8537], ["O", 0.1455, 0.8409, 0.7215], ["O", 0.1771, 0.1137, 0.9131], ["O", 0.9567, 0.1308, 0.7131], ["Be", 0.055, 0.4157, 0.7299], ["O", 0.9697, 0.5465, 0.9013], ["O", 0.9094, 0.2032, 0.8489], ["Ti", 0.8807, 0.606, 0.9311], ["O", 0.3132, 0.6889, 0.6705], ["Be", 0.6484, 0.3714, 0.7485], ["O", 0.3191, 0.1823, 0.7645], ["O", 0.5453, 0.5245, 0.6663], ["O", 0.1654, 0.2801, 0.9582], ["O", 0.8295, 0.6957, 0.9605], ["O", 0.1669, 0.8378, 0.9583], ["Ti", 0.5115, 0.2455, 0.8438], ["Be", 0.2635, 0.2288, 0.9422], ["Ti", 0.9878, 0.1843, 0.937], ["O", 0.2047, 0.4157, 0.8319], ["O", 0.7099, 0.8778, 0.8572], ["O", 0.159, 0.2728, 0.6702], ["O", 0.5739, 0.2759, 0.7217], ["Be", 0.241, 0.3674, 0.697], ["O", 0.7983, 0.1134, 0.667], ["Be", 0.2367, 0.7542, 0.9441], ["O", 0.8624, 0.0217, 0.9106], ["Ti", 0.6972, 0.6957, 0.6884], ["O", 0.0222, 0.1567, 0.7989], ["O", 0.2617, 0.929, 0.772], ["Ti", 0.0633, 0.9119, 0.8427], ["Ti", 0.8706, 0.4608, 0.6879], ["O", 0.5218, 0.4528, 0.8251], ["O", 0.1664, 0.8473, 0.6657], ["O", 0.6641, 0.8206, 0.6618], ["Ti", 0.3956, 0.3677, 0.7547], ["O", 0.6955, 0.3751, 0.667], ["O", 0.1954, 0.463, 0.7114], ["Ti", 0.8157, 0.8515, 0.9379], ["O", 0.9894, 0.7181, 0.7684], ["O", 0.3709, 0.0257, 0.9202], ["Be", 0.8753, 0.7331, 0.7922], ["O", 0.4078, 0.2242, 0.6654], ["Ti", 0.0164, 0.2983, 0.8183], ["Be", 0.9303, 0.424, 0.7678], ["O", 0.9779, 0.3025, 0.7583], ["O", 0.0516, 0.0166, 0.7602], ["O", 0.2183, 0.7688, 0.9101], ["O", 0.9708, 0.7902, 0.9138], ["O", 0.4934, 0.9573, 0.6672], ["O", 0.3058, 0.6856, 0.9586], ["O", 0.7121, 0.3696, 0.8468], ["Ti", 0.1675, 0.7348, 0.7566], ["O", 0.6634, 0.722, 0.9095], ["O", 0.4918, 0.8506, 0.8922], ["O", 0.4266, 0.6478, 0.8422]]}, "definitions": "The barrier for holes is the channel's valence edge less the insulator's, and that for electrons is the insulator's conduction edge less the channel's. By our own rule, the glass's valence edge passes over one filled level for every 20 anions, which in oxides usually puts it 0.2 to 0.7 eV under the highest, and with nitrogen can put it further. Its conduction edge passes over up to as many empty levels that are spread over fewer than ten atoms.", "run_times": ["r²SCAN and HSE06 on the channel's crystal (4 atoms): 11 s on 16 vCPUs (Intel Xeon).", "melt, quench and vibrations of the glass with PET-MAD, 6 runs (117 atoms): 2,431 to 4,009 s each on 4 vCPUs (AMD EPYC).", "r²SCAN relaxation of the glass in the DFT code, 6 runs (117 atoms): 171 to 417 s each on 16 vCPUs (AMD EPYC).", "levels of the glass in the DFT code, once with HSE06 and twice with dielectric-dependent PBE0, 6 runs (117 atoms): 434 to 1,098 s each on 16 vCPUs (AMD EPYC, Intel Xeon).", "melt and quench of the insulator on the channel with PET-MAD, 10 runs (294 atoms): 985 to 2,356 s each on 16 vCPUs (AMD EPYC, Intel Xeon).", "r²SCAN relaxation of the stack in the DFT code, 10 runs (384 atoms): 344 to 1,113 s each on 16 vCPUs (Intel Xeon)."]}